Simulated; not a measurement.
{"material": "amorphous Al₅₄Y₄₆ oxynitride with 12% N", "nominal_atomic_percent": {"Al": 22.36, "N": 7.03, "O": 51.56, "Y": 19.05}, "how_its_cells_were_made": "The learned potential PET-MAD-S 1.6 cooled 6 melts of about 99 atoms (starting temperature 3600 to 4000 K) at 79 to 88 K/ps, with its pressure corrected to DFT's, to 45% of their starting temperature, and then to 300 K in a few ps. VASP, in r²SCAN+rVV10 without spin, then relaxed each glass's atoms and volume at 0 K. Springs kept the hot anions from pairing. So fast a quench leaves more disorder than a real glass has, and the composition may really crystallise or unmix.", "cell": "Number 4 of 6. One cell's values scatter about the glass's.", "atoms_in_the_cell": {"Al": 22, "N": 7, "O": 51, "Y": 19}, "structure": {"method": "A learned potential's quench, last relaxed in r²SCAN+rVV10 by our DFT code.", "cubic_cell_side_angstrom": 10.812, "positions_angstrom": {"Al": [[5.86, 4.63, 0.47], [3.38, 3.09, 1.51], [8.43, 9.9, 5.88], [7.51, 5.96, 2.93], [8.61, 5.59, 9.59], [2.0, 6.71, 3.66], [4.19, 1.01, 4.26], [4.28, 10.01, 2.03], [7.34, 8.26, 8.22], [1.77, 0.6, 6.73], [8.21, 2.83, 10.25], [3.67, 5.35, 6.11], [2.21, 8.12, 6.7], [5.56, 1.44, 0.54], [4.55, 5.25, 3.25], [10.45, 7.84, 5.01], [1.47, 0.87, 1.01], [6.99, 0.13, 3.17], [1.49, 7.27, 9.55], [10.32, 4.82, 4.0], [6.95, 1.62, 5.85], [8.35, 8.72, 3.15]], "N": [[1.9, 2.57, 0.58], [3.77, 7.2, 6.46], [6.09, 5.07, 2.26], [1.98, 9.74, 7.48], [7.31, 9.51, 4.44], [7.52, 3.3, 5.55], [4.93, 3.09, 0.6]], "O": [[1.1, 0.66, 4.97], [9.8, 2.62, 0.16], [1.43, 8.03, 4.96], [3.87, 10.09, 3.81], [2.61, 4.04, 6.86], [4.99, 8.58, 1.38], [8.02, 9.72, 7.58], [6.51, 7.42, 6.96], [1.24, 7.03, 7.82], [7.43, 4.4, 10.37], [4.48, 4.38, 4.77], [6.82, 6.51, 4.45], [8.18, 7.33, 2.04], [2.72, 1.39, 8.29], [5.13, 6.06, 10.53], [8.71, 4.67, 3.21], [5.98, 1.22, 4.37], [0.13, 1.07, 7.55], [7.29, 1.53, 0.21], [0.24, 8.37, 10.07], [5.91, 1.22, 7.18], [9.91, 8.99, 6.17], [10.66, 3.58, 5.43], [8.64, 5.06, 7.89], [8.25, 1.43, 2.91], [8.59, 0.85, 5.78], [1.86, 7.96, 2.28], [7.94, 7.21, 9.48], [10.09, 8.63, 3.43], [2.05, 5.46, 4.94], [0.71, 0.24, 10.3], [10.03, 6.17, 5.25], [8.55, 9.96, 10.1], [3.45, 2.1, 3.08], [5.07, 4.91, 7.39], [2.77, 10.51, 1.29], [0.37, 3.34, 3.1], [4.93, 0.44, 10.06], [8.19, 2.05, 8.71], [5.57, 0.41, 2.01], [5.96, 8.87, 9.16], [3.9, 6.89, 3.5], [3.37, 1.55, 5.74], [0.45, 5.92, 2.86], [3.16, 4.74, 2.22], [0.05, 3.88, 8.4], [3.12, 7.97, 9.73], [1.59, 6.11, 0.07], [0.25, 0.44, 2.26], [7.87, 9.88, 1.9], [9.77, 5.67, 0.09]], "Y": [[1.53, 9.83, 3.46], [0.41, 4.24, 1.07], [10.43, 9.83, 8.49], [0.99, 2.26, 9.3], [3.51, 6.91, 1.0], [6.96, 8.46, 0.34], [3.03, 10.25, 9.49], [10.15, 1.66, 4.08], [6.97, 3.21, 3.41], [9.24, 0.5, 0.83], [5.36, 8.03, 4.99], [4.27, 2.68, 7.5], [4.8, 6.94, 8.5], [0.6, 5.19, 6.87], [7.09, 5.31, 6.38], [9.34, 2.82, 7.13], [6.86, 0.3, 8.95], [10.63, 7.36, 1.22], [2.22, 3.27, 4.58]]}}, "density": {"method": "The volume that VASP's r²SCAN+rVV10 gave after the learned potential's quench.", "known_error": "It was 4% from the measured density (root mean square) in 45 oxide glasses and dense films.", "g_per_cm3": 4.2}, "thermal_conductivity": {"method": "Calculated by the harmonic theory of Allen and Feldman, in r²SCAN+rVV10 without spin, by our plane-wave PAW DFT code. That relaxed the cell's atoms again at its volume, to 0.003 eV/Å, and found its force constants by perturbation theory, at 500 eV and Γ. They were interpolated to 4×4×4 wavevectors, with the long-ranged forces of the Born charges. A mode's diffusivity sums its couplings to the others by the heat flux, and we gave that sum's delta function a Gaussian's standard deviation of 1.3 meV, which is four spacings of the lower half of the modes. The modes have Bose–Einstein statistics, and the structure is frozen at every temperature. Anharmonicity, the long free paths of sound waves, any electrons' heat and a film's interfaces are left out.", "known_error": "It usually reads low, and it failed its check on films. For about 55 bulk oxide glasses at room temperature, it gave a median 0.8 of the measured value, and 0.65 to 1.1 for eight in ten. About a quarter of those were measured as diffusivities, which we multiplied by our own heat capacities. For 19 oxide and nitride films the median was 0.8 too, but that range was 0.5 to 1.6, and it predicted the changes between one laboratory's films no better than assuming none. In–Zn and In–Ga–Zn oxides read 0.45 to 0.75, and no oxide of Hf or Zr could be checked. Other temperatures are nearly unchecked, and the cold values can be much lower still, as Si₃N₄'s was at 100 K.", "at_300_k_w_per_m_k": 0.914, "along_x_y_and_z_at_300_k_w_per_m_k": [0.909, 0.961, 0.871], "by_temperature_w_per_m_k": {"100 K": 0.427, "150 K": 0.61, "200 K": 0.745, "250 K": 0.843, "300 K": 0.914, "400 K": 1.0, "500 K": 1.05, "600 K": 1.08}}, "dielectric_response": {"method": "Perturbation theory in r²SCAN+rVV10 by our DFT code, on a shifted 2×2×2 mesh, with the ions' part from the harmonic modes at Γ. One soft mode can dominate that part in a cell.", "known_error": "These weren't themselves checked against measurements. In 356 oxide cells both constants were a median 2% above those of a method in VASP, whose static constant erred by about 25% against measured oxides. That one was 1.6 to 1.8 times too high for five of nine films with much La or Zr, and only 0.4 to 0.6 of the four highest measured constants, those of Nb₂O₅, SrTa₂O₆, LaLuO₃ and a bismuth borate.", "electronic_dielectric_constant": 3.57, "static_dielectric_constant": 14.1, "mean_born_charges_e": {"Al": 2.63, "N": -2.45, "O": -2.16, "Y": 3.65}}, "run_times": ["r²SCAN+rVV10 relaxation, perturbation theory with a field and Allen–Feldman sums in our DFT code (99 atoms): 411 s on 16 vCPUs (AMD EPYC)."]}